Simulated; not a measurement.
{"formula": "Ti3Mn", "space_group": "Cmcm", "property": "optical response and colour of a metal", "method": {"name": "r²SCAN", "program": "dft", "known_error": "In our tests on 21 metals, its reflectance near 633 nm missed the measured one by 4 percentage points in the median, but by 19 to 28 in copper, TiN and AuAl₂, and in an earlier test by 38 in VN."}, "notes": ["The spectrum is that of independent particles, without local fields or spin–orbit coupling. The free electrons' damping isn't calculated, but taken as 0.1 eV. The transitions between bands are smeared by 0.1 eV, and their lifetimes, which would smooth peaks and dips, are left out.", "A reflectance is a flat surface's at normal incidence, and the colour is that of its mirror reflection in daylight. They and ε are means over polarisations. The film is free-standing and has that mean ε, and the sunlight is AM1.5G. The sphere is far smaller than the wavelength, and a value for a range is a mean over photon energy. The dip is the lowest clear local minimum from 390 to 750 nm, and its place is only rough.", "These are the figures of the magnetic order that is given, and can change much with that order. The plasma energy and colour can be far off if the moments are false.", "The lowest plasmon is taken as the first energy at which ε₁ rises through zero with an ε₂ under 2, or under 5 if that zero is sharp. The strongest peak of energy loss can lie far higher. Over 8 eV ε₁ often grazes zero, so the plasmon can be many eV wide, and another zero could have counted. Its energy hasn't been tested against measurement.", "The remaining notes are on the crystal's structure and ground state.", "r²SCAN can give a metal moments that are too large, or that the real one lacks, and can choose the wrong order."], "structure": {"cell": {"a": 6.405, "b": 9.108, "c": 4.518}, "sites": [["Ti", "4c", 0, 0.1331, 0.25], ["Ti", "8g", 0.2462, 0.3789, 0.25], ["Mn", "4c", 0, 0.6211, 0.25]], "relaxed_in": "r²SCAN", "starting_structure": "a calculated one from the Open Quantum Materials Database"}, "values": {"unscreened_plasma_energy_of_free_electrons_eV": 3.15, "least_unscreened_plasma_energy_over_polarisations_eV": 3.0, "polarisation_of_plasmon_and_onset": "none, as they are those of the mean ε", "lowest_plasmon_eV": 8.56, "interband_onset_eV": null, "reflectance_percent": {"450 nm": 44, "550 nm": 46, "633 nm": 49, "650 nm": 50}, "permittivity_at_633_nm": {"ε1": 1.8, "ε2": 17}, "dip_in_reflectance": {"wavelength_nm": 450, "reflectance_percent": 44}, "interband_ε2": {"0.5 eV": 61, "0.75 eV": 46, "1 eV": 36, "1.25 eV": 26, "1.5 eV": 21, "2 eV": 16, "3 eV": 19, "5 eV": 6.3}, "colour_CIELAB": {"L*": 74, "a*": 2, "b*": 2, "C*": 3}, "sunlight_absorbed_by_an_opaque_piece_percent": 45, "daylight_through_a_10_nm_film_percent": 28, "width_of_hyperbolic_range_eV": 0.0, "absorption_of_a_small_sphere_in_water_um2_per_um3": {"400 to 700 nm": 13, "700 to 1350 nm": 5.9}, "mean_interband_ε2_from_800_to_2500_nm": 36}, "ground_state": {"method": "r²SCAN", "program": "dft", "energy_above_hull_meV_per_atom": 20, "magnetic_order": "ferrimagnetic"}, "notes_on_the_results": {"notes": ["The free electrons' plasma energy is 3.15 eV (3.3 along a, 3.0 along b and 3.2 along c). The mean ε₁ first rises through zero at 1.51 eV, but with an ε₂ of 21 that is too damped to count as a plasmon. The lowest zero that is sharp, or has little loss, is the plasmon at 8.56 eV.", "Up to 8 eV, the mean ε₂ of the transitions between bands has local peaks of 20 at 3.2 eV and 5.1 at 6.8 eV. It is already over 1 at 0.3 eV, the lowest energy that is looked at, so no onset is given. A clear window, in which it stays under 1 just above the plasmon, is looked for only where the plasmon lies under 5 eV.", "At 633 nm, depending on the polarisation, it reflects 48% along a, 50% along b and 49% along c, a contrast of 2 points.", "The absorption of a small sphere of it in water has no strong, clear peak between 0.5 and 5 eV, but rises to 80 μm² per μm³ by 5 eV. The sphere's plasmon needs ε₁ near −3.5 and a small ε₂.", "From 1.42 eV to 1.72 eV, ε₁ is negative for one polarisation and positive for another, and that is the widest of several such stretches. But to count as hyperbolic it has to be larger in size than ε₂ in both, and no such range is 0.05 eV wide. Within that stretch it comes nearest at 1.52 eV, where ε is −1.4 + 21i along a, 0.54 + 20i along b and 1.3 + 22i along c.", "The remaining notes are on the crystal's structure and ground state.", "Another structure of this formula, one from Alexandria in space group Immm, lies 17 meV per atom below the crystal."]}, "run_times": {"this_property": ["r²SCAN single point with independent-particle optics (8 atoms, 672 k-points, 336-point k-mesh for the optics, 136 bands, k·p interpolation between the k-points, spin-polarised): 68 s on 16 vCPUs (Intel Xeon)."]}}